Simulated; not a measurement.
{"formula": "Li2B4O7", "space_group": "I4_1cd", "property": "Seebeck coefficient against doping and temperature", "of": {"carriers": "holes"}, "method": {"name": "Boltzmann equation at a constant relaxation time, on r²SCAN's bands with spin–orbit coupling", "program": "The DFT code and BoltzTraP2 26.3.1", "known_error": "In our only tests with gaps over 1 eV in r²SCAN, on three oxides and TiCoSb, whose gaps reach 2.2 eV, it fell short of all 14 measured coefficients, typically by a third."}, "notes": ["BoltzTraP2 interpolated the bands from 37 k-points that symmetry leaves distinct, and misses further points near the edges by about 2 meV.", "Each mass is that of one parabolic band with as many holes and the same conductivity or Seebeck coefficient.", "The values without an axis are for grains of all orientations side by side.", "While one sign of carrier conducts, the coefficient depends on how the relaxation time changes with energy, and not on its length. The second set of values has scattering in proportion to the density of states, which in doped crystals missed measurements by more, nearly always falling short, and sometimes had the wrong sign.", "Doping only moves the Fermi level in the static crystal's bands, which is crude at 10²¹ per cm³. Phonon drag and polarons are left out, and whether the crystal can be so doped or so heated isn't calculated.", "The remaining notes are on the crystal's structure and ground state.", "The gap in r²SCAN is typically 20 to 30% too narrow, by our tests."], "caution": "Some of these results are doubtful; see the notes after them.", "values": {"net_doping_per_cm3": [1e+18, 1e+19, 1e+20, 1e+21], "seebeck_coefficient_microvolt_per_K": {"300 K": [768, 570, 372, 173], "600 K": [797, 599, 400, 197], "900 K": [811, 612, 413, 211]}, "seebeck_coefficient_with_scattering_by_density_of_states_microvolt_per_K": {"300 K": [729, 531, 334, 150], "600 K": [791, 592, 394, 195], "900 K": [811, 612, 414, 212]}, "seebeck_coefficient_by_axis_microvolt_per_K": {"a": {"300 K": [772, 574, 376, 176], "600 K": [798, 600, 401, 197], "900 K": [810, 612, 413, 210]}, "c": {"300 K": [745, 547, 348, 151], "600 K": [792, 593, 394, 194], "900 K": [813, 614, 416, 215]}}, "conductivity_over_relaxation_time_1e18_per_ohm_m_s": {"300 K": [0.0032, 0.032, 0.32, 2.9], "600 K": [0.002, 0.02, 0.2, 1.8], "900 K": [0.0014, 0.014, 0.14, 1.3]}, "conductivity_over_relaxation_time_by_axis_1e18_per_ohm_m_s": {"a": {"300 K": [0.0041, 0.041, 0.41, 3.8], "600 K": [0.0026, 0.026, 0.26, 2.4], "900 K": [0.0019, 0.019, 0.18, 1.7]}, "c": {"300 K": [0.0014, 0.014, 0.14, 1.2], "600 K": [0.00079, 0.0079, 0.078, 0.7], "900 K": [0.00055, 0.0055, 0.054, 0.5]}}, "fermi_level_below_the_valence_band_top_eV": {"300 K": [-0.18, -0.12, -0.06, 0.01], "600 K": [-0.4, -0.28, -0.16, -0.04], "900 K": [-0.64, -0.46, -0.28, -0.1]}, "conductivity_mass_in_electron_masses": {"300 K": [8.7, 8.7, 8.8, 9.6], "600 K": [14, 14, 14, 15], "900 K": [20, 20, 20, 22]}, "seebeck_mass_in_electron_masses": {"300 K": [8.4, 8.4, 8.3, 7.5], "600 K": [5.3, 5.3, 5.2, 4.7], "900 K": [3.9, 3.9, 3.9, 3.5]}, "highest_power_factor_over_relaxation_time_1e10_W_per_m_K2_s": {"300 K": 8.8, "600 K": 7.2, "900 K": 5.8}, "doping_at_that_power_factor_per_cm3": {"300 K": 8e+20, "600 K": 1e+21, "900 K": 1e+21}, "seebeck_coefficient_at_that_power_factor_microvolt_per_K": {"300 K": 189, "600 K": 200, "900 K": 211}, "gap_of_these_bands_eV": 6.57}, "structure": {"cell": {"a": 9.443, "c": 10.471}, "sites": [["Li", "16b", 0.1569, 0.1727, 0], ["B", "16b", 0.0521, 0.1128, 0.7409], ["B", "16b", 0.0853, 0.3317, 0.6093], ["O", "8a", 0, 0, 0.1613], ["O", "16b", 0.058, 0.3438, 0.089], ["O", "16b", 0.0689, 0.1778, 0.3134], ["O", "16b", 0.1362, 0.2193, 0.6753]], "relaxed_in": "r²SCAN", "starting_structure": "a measured one from the Crystallography Open Database"}, "ground_state": {"method": "r²SCAN", "program": "dft", "energy_above_hull_meV_per_atom": 1, "magnetic_order": "none"}, "notes_on_the_results": {"notes": ["The holes are so heavy that they may hop rather than move in bands, which the calculation assumes.", "The bands have a gap of 6.57 eV, against a gap of 6.58 eV without spin–orbit coupling.", "Within 0.3 eV of their top, the valence bands have maxima at the zone-boundary point k = (0, 0, 1) (one valley, shared by 2 bands), at a point near k = (0.43, 0, 0) (4 valleys, in one spin–orbit branch, 0.15 eV lower) and at the zone-boundary point k = (0.5, 0.5, 0.5) (one valley, 0.19 eV lower). Here k is in the reciprocal axes of the conventional cell. Valleys with a barrier of under 15 meV between them count as one. Where the coupling parts the spins, a valley that is named for a point may lie beside it.", "The highest power factor is sought among the dopings of 10¹⁷ to 10²¹ per cm³ that give the coefficient the carriers' own sign, and leave the Fermi level within 0.5 eV of the gap. At 900 K it is still rising at one of those limits.", "The remaining notes are on the crystal's structure and ground state.", "Learned potentials relaxed some other structures of this formula and put them higher, and DFT didn't calculate them, so one may still be lower."]}, "run_times": {"this_property": ["r²SCAN+SOC single point with band energies, 3 runs (52 atoms, 3×3×3 k-mesh): from 21 s (bands at 3 k-points) to 2.7 min (bands at 56 k-points) on 16 vCPUs, summing to 4.2 min.", "BoltzTraP2, band interpolation and Boltzmann transport (52 atoms, 34 bands, 37 irreducible k-points): 5 s on 4 vCPUs (AMD EPYC).", "BoltzTraP2, band interpolation and search for valleys (52 atoms, 34 bands, 37 irreducible k-points): 2 s on 4 vCPUs (AMD EPYC).", "Together these used 68 vCPU-minutes."]}}